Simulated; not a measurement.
{"material": "Ir(111) on AlF₃(11−20) (rhombohedral trifluoride structure)", "family": "metal films on oxides and halides", "design": {"metal": "Ir(111)", "substrate": "AlF3(11-20)"}, "interface": "Ir(111) on AlF₃(11−20) (rhombohedral trifluoride structure)", "metal_structure": "fcc", "model": "A clean film on a clean face, at 0 K. It is strained to a common cell with at least six of its atoms to a layer, and never to a smaller one or a multiple of that, even where the two lattices match, so it usually meets the face at many different sites. The work of adhesion is the work to part them, or twice the metal's surface energy if that is less. The contact angle follows from it by the Young–Dupré equation.", "method": "r²SCAN+rVV10 with PAW at 450 eV, in the DFT code. The learned potential PET-MAD searched for the face's reconstruction and the film's placing, and DFT relaxed the lowest that it found, with the ceramic's lower half held and the film's outer layers rigid. There is no dipole correction. Each material's crystal and surface energy, and an insulator's band edges, were calculated once beforehand, and aren't among this design's timed runs.", "check_against_measurements": {"summary": "The work of adhesion was compared with published wetting, mostly read at second hand (Harding 1970, Ogino 1973, Li 1992, Gladkikh 2015, and others). Nearly all is of liquid drops, whose works were divided by 0.78, the median ratio of the liquids' measured tensions to the calculated surface energies. On 46 pairs, changes were 0.73 J/m² off, against 0.84 for predicting none, but changes of substrate alone were no better than predicting none, and Fe, Co and Ni on silica came out about 1 J/m² too low. So the least change is supported only for a change of metal. A single contact angle, fitted to all pairs, does better, at 0.60. Pairs that reacted in the laboratory were left out, though some are allowed here, such as Ti on MgO. The angle was not scored, and the height and the barrier are unchecked. Three pairs that were found later, on Y₂O₃ and BaTiO₃, were missed by 0.4 to 0.6 J/m², and leave those figures nearly as they are. Only 16 of the listed crystals were compared, so the rest are unchecked, as are films of Sb, Bi and compounds.", "properties": {"work of adhesion": {"bar": "missed, with an error in a change of 0.73 J/m² where at most 0.45 was allowed, and 73% of signs right where 80% were needed", "least_change_taken_as_resolved": "0.8 J/m²"}}, "failed": {"a work of adhesion's change between two substrates": "an error in a change of 0.68 J/m², against a bar of 0.45 and 0.60 for predicting no change"}}, "work_of_adhesion_J_per_m2": 0.29, "work_to_part_J_per_m2": 0.29, "work_to_part_before_sides_relax_J_per_m2": 0.3, "work_to_part_by_PET_MAD_J_per_m2": 0.16, "given_back_as_sides_relax_J_per_m2": {"film": 0.0, "ceramic": 0.01}, "contact_angle_degrees": 154, "metal_surface_energy_J_per_m2": 2.91, "ceramic_surface_energy_mean_of_both_faces_J_per_m2": 1.27, "first_layer_above_highest_ceramic_atom_angstrom": 2.79, "first_layer_to_nearest_ceramic_atom": {"Ir–F": {"least_angstrom": 2.84, "mean_angstrom": 3.37, "film_atoms": 11, "film_atoms_near_the_least": 4, "near_means_within_angstrom": 0.35}, "Ir–Al": {"least_angstrom": 4.16, "mean_angstrom": 4.51, "film_atoms": 11, "film_atoms_near_the_least": 6, "near_means_within_angstrom": 0.35}}, "in_the_top_angstrom_of_a_cell_of_the_bare_face": "3 F", "area_angstrom2": 69.3, "film_principal_strains": [0.0234, -0.0336], "angle_as_laid_between_film_shortest_in_plane_bond_and_face_shortest_repeat_degrees": 13.2, "k_mesh": [4, 3, 1], "electron_barrier_with_HSE06_edges_eV": 2.35, "ceramic_HSE06_gap_on_its_mesh_eV": 10.71, "barrier_range_over_the_middle_atoms_eV": 0.18, "barrier_definition": "The bulk's HSE06 conduction edge, lined up on the electrostatic potential at the slab's middle atoms, less the slab's r²SCAN+rVV10 Fermi level. The range is the span of those atoms' line-ups. That span is between single sites of a thin, relaxed slab, and isn't the mean's error. In 173 test designs the innermost atoms alone moved the mean by at most about 0.25 eV.", "bulk_HSE06_and_r2SCAN_edges_seconds_on_16_CPUs": 45, "crystals": ["AlF₃ is indexed in R-3c, with a = 4.802 Å, c = 12.491 Å, as DFT relaxed it. It started from the Crystallography Open Database's entry 1000467, which PET-MAD relaxed first."], "structure_relaxed_by_PET_MAD": {"cell_angstrom": [[-6.934, 0.0, 0.0], [-0.568, -9.988, 0.0], [0.0, 0.0, 30.18]], "elements": ["F", "F", "F", "F", "F", "F", "Al", "Al", "Al", "Al", "F", "F", "F", "F", "F", "F", "F", "F", "F", "F", "F", "F", "Al", "Al", "Al", "Al", "F", "F", "F", "F", "F", "F", "F", "F", "F", "F", "F", "F", "Al", "Al", "Al", "Al", "F", "F", "F", "F", "F", "F", "F", "F", "F", "F", "F", "F", "Al", "Al", "Al", "Al", "F", "F", "F", "F", "F", "F", "Ir", "Ir", "Ir", "Ir", "Ir", "Ir", "Ir", "Ir", "Ir", "Ir", "Ir", "Ir", "Ir", "Ir", "Ir", "Ir", "Ir", "Ir", "Ir", "Ir", "Ir", "Ir", "Ir", "Ir", "Ir", "Ir", "Ir", "Ir", "Ir", "Ir", "Ir", "Ir", "Ir", "Ir", "Ir", "Ir", "Ir", "Ir", "Ir", "Ir", "Ir", "Ir", "Ir", "Ir"], "positions_angstrom": [[-4.22, -4.122, 5.5], [-4.504, -9.116, 5.5], [-6.466, -0.872, 5.5], [-6.75, -5.866, 5.5], [-2.018, -4.994, 6.392], [-2.302, -9.988, 6.392], [-7.205, -5.051, 6.85], [-6.921, -0.057, 6.85], [-3.765, -4.937, 6.85], [-4.048, -9.931, 6.85], [-5.485, -4.995, 7.476], [-5.201, -0.0, 7.476], [-0.492, -3.464, 7.646], [-0.776, -8.458, 7.646], [-3.259, -1.53, 7.646], [-3.543, -6.525, 7.646], [-0.434, -1.031, 8.249], [-0.717, -6.025, 8.249], [-3.318, -3.963, 8.248], [-3.602, -8.957, 8.248], [-5.343, -2.497, 8.707], [-5.626, -7.491, 8.707], [-3.616, -2.469, 9.167], [-3.899, -7.464, 9.167], [-7.069, -2.525, 9.167], [-7.353, -7.519, 9.167], [-1.876, -2.497, 9.636], [-2.159, -7.491, 9.636], [-6.81, -3.998, 10.129], [-7.094, -8.992, 10.129], [-3.874, -0.996, 10.129], [-4.158, -5.99, 10.129], [-3.998, -3.452, 10.664], [-4.282, -8.449, 10.663], [-6.686, -1.54, 10.663], [-6.97, -6.536, 10.664], [-2.014, -4.992, 11.117], [-1.733, -0.0, 11.126], [-7.207, -5.022, 11.557], [-6.925, -0.028, 11.561], [-3.757, -4.966, 11.552], [-4.043, -9.958, 11.561], [-5.482, -4.994, 12.05], [-5.768, -9.986, 12.053], [-0.578, -3.524, 12.502], [-0.872, -8.524, 12.518], [-3.162, -1.457, 12.526], [-3.448, -6.466, 12.494], [-0.349, -0.949, 13.134], [-0.64, -5.936, 13.132], [-3.386, -4.056, 13.124], [-3.682, -9.031, 13.131], [-5.328, -2.482, 13.285], [-5.635, -7.499, 13.291], [-3.601, -2.471, 13.885], [-3.906, -7.43, 13.876], [-7.054, -2.547, 13.879], [-7.361, -7.527, 13.886], [-1.86, -2.502, 14.394], [-2.168, -7.485, 14.4], [-4.066, -1.763, 15.317], [-4.366, -6.58, 15.23], [-6.595, -3.37, 15.247], [-6.898, -8.296, 15.29], [-1.218, -2.992, 18.106], [-3.211, -4.812, 18.102], [-2.737, -7.531, 18.108], [-1.696, -0.277, 18.098], [-5.685, -3.91, 18.102], [-5.208, -6.63, 18.097], [-4.729, -9.35, 18.115], [-3.693, -2.089, 18.082], [-0.747, -5.718, 18.101], [-7.204, -8.449, 18.076], [-6.161, -1.174, 18.106], [-0.73, -1.488, 20.29], [-2.727, -3.299, 20.275], [-2.249, -6.029, 20.293], [-1.77, -8.751, 20.28], [-5.195, -2.396, 20.288], [-4.72, -5.116, 20.285], [-4.242, -7.847, 20.293], [-3.201, -0.582, 20.29], [-7.192, -4.213, 20.294], [-6.709, -6.936, 20.279], [-6.239, -9.66, 20.288], [-0.247, 0.005, 22.466], [-2.242, -1.811, 22.466], [-1.766, -4.535, 22.466], [-1.29, -7.259, 22.466], [-4.711, -0.903, 22.466], [-4.236, -3.627, 22.466], [-3.76, -6.351, 22.466], [-3.285, -9.075, 22.466], [-6.706, -2.719, 22.466], [-6.23, -5.443, 22.466], [-5.754, -8.167, 22.466], [-1.26, -3.022, 24.68], [-3.254, -4.838, 24.68], [-2.778, -7.562, 24.68], [-1.735, -0.298, 24.68], [-5.724, -3.93, 24.68], [-5.248, -6.654, 24.68], [-4.773, -9.378, 24.68], [-3.73, -2.114, 24.68], [-0.784, -5.746, 24.68], [-7.242, -8.47, 24.68], [-6.199, -1.206, 24.68]]}, "structure_relaxed_by_DFT": {"cell_angstrom": [[-6.934, 0.0, 0.0], [-0.568, -9.988, 0.0], [0.0, 0.0, 30.18]], "elements": ["F", "F", "F", "F", "F", "F", "Al", "Al", "Al", "Al", "F", "F", "F", "F", "F", "F", "F", "F", "F", "F", "F", "F", "Al", "Al", "Al", "Al", "F", "F", "F", "F", "F", "F", "F", "F", "F", "F", "F", "F", "Al", "Al", "Al", "Al", "F", "F", "F", "F", "F", "F", "F", "F", "F", "F", "F", "F", "Al", "Al", "Al", "Al", "F", "F", "F", "F", "F", "F", "Ir", "Ir", "Ir", "Ir", "Ir", "Ir", "Ir", "Ir", "Ir", "Ir", "Ir", "Ir", "Ir", "Ir", "Ir", "Ir", "Ir", "Ir", "Ir", "Ir", "Ir", "Ir", "Ir", "Ir", "Ir", "Ir", "Ir", "Ir", "Ir", "Ir", "Ir", "Ir", "Ir", "Ir", "Ir", "Ir", "Ir", "Ir", "Ir", "Ir", "Ir", "Ir", "Ir", "Ir"], "positions_angstrom": [[-4.22, -4.122, 5.5], [-4.504, -9.116, 5.5], [-6.466, -0.872, 5.5], [-6.75, -5.866, 5.5], [-2.018, -4.994, 6.392], [-2.302, -9.988, 6.392], [-7.205, -5.051, 6.85], [-6.921, -0.057, 6.85], [-3.765, -4.937, 6.85], [-4.048, -9.931, 6.85], [-5.485, -4.995, 7.476], [-5.201, -0.0, 7.476], [-0.492, -3.464, 7.646], [-0.776, -8.458, 7.646], [-3.259, -1.53, 7.646], [-3.543, -6.525, 7.646], [-0.434, -1.031, 8.249], [-0.717, -6.025, 8.249], [-3.318, -3.963, 8.248], [-3.602, -8.957, 8.248], [-5.343, -2.497, 8.707], [-5.626, -7.491, 8.707], [-3.616, -2.469, 9.167], [-3.899, -7.464, 9.167], [-7.069, -2.525, 9.167], [-7.353, -7.519, 9.167], [-1.876, -2.497, 9.636], [-2.159, -7.491, 9.636], [-6.81, -3.998, 10.129], [-7.094, -8.992, 10.129], [-3.874, -0.996, 10.129], [-4.158, -5.99, 10.129], [-3.992, -3.468, 10.638], [-4.276, -8.464, 10.636], [-6.691, -1.523, 10.635], [-6.973, -6.522, 10.637], [-2.018, -5.0, 11.105], [-1.735, -0.003, 11.116], [-7.214, -5.027, 11.579], [-6.931, -0.032, 11.586], [-3.755, -4.967, 11.578], [-4.04, -9.957, 11.587], [-5.484, -4.994, 12.033], [-5.769, -9.986, 12.032], [-0.578, -3.523, 12.48], [-0.874, -8.53, 12.514], [-3.17, -1.457, 12.523], [-3.464, -6.468, 12.489], [-0.342, -0.98, 13.108], [-0.643, -5.962, 13.104], [-3.389, -4.037, 13.103], [-3.692, -9.012, 13.112], [-5.326, -2.484, 13.283], [-5.645, -7.506, 13.29], [-3.601, -2.461, 13.908], [-3.92, -7.418, 13.901], [-7.051, -2.579, 13.893], [-7.369, -7.544, 13.91], [-1.855, -2.503, 14.379], [-2.179, -7.478, 14.385], [-4.076, -1.662, 15.271], [-4.4, -6.473, 15.171], [-6.588, -3.563, 15.142], [-6.908, -8.432, 15.23], [-1.213, -2.973, 18.068], [-3.203, -4.792, 18.064], [-2.731, -7.513, 18.068], [-1.689, -0.256, 18.062], [-5.678, -3.89, 18.069], [-5.2, -6.607, 18.066], [-4.722, -9.332, 18.071], [-3.686, -2.069, 18.052], [-0.74, -5.701, 18.064], [-7.196, -8.429, 18.052], [-6.155, -1.154, 18.072], [-0.732, -1.484, 20.246], [-2.727, -3.295, 20.242], [-2.249, -6.025, 20.248], [-1.772, -8.748, 20.244], [-5.195, -2.392, 20.244], [-4.72, -5.112, 20.245], [-4.243, -7.839, 20.249], [-3.2, -0.578, 20.249], [-7.19, -4.208, 20.25], [-6.712, -6.934, 20.238], [-6.237, -9.653, 20.246], [-0.244, 0.011, 22.43], [-2.238, -1.805, 22.43], [-1.762, -4.529, 22.43], [-1.287, -7.253, 22.43], [-4.708, -0.897, 22.43], [-4.232, -3.621, 22.43], [-3.756, -6.345, 22.43], [-3.281, -9.069, 22.43], [-6.702, -2.713, 22.43], [-6.226, -5.437, 22.43], [-5.751, -8.161, 22.43], [-1.256, -3.016, 24.644], [-3.25, -4.832, 24.644], [-2.775, -7.556, 24.644], [-1.732, -0.292, 24.644], [-5.72, -3.924, 24.644], [-5.244, -6.648, 24.644], [-4.769, -9.372, 24.644], [-3.726, -2.108, 24.644], [-0.78, -5.74, 24.644], [-7.239, -8.464, 24.644], [-6.196, -1.2, 24.644]]}, "run_times": ["search of a film's placings with PET-MAD (108 atoms): 78 s on 16 vCPUs (AMD EPYC).", "r²SCAN+rVV10 relaxation of a slab, 5 runs (44 to 108 atoms): 28 to 197 s each on 16 vCPUs (AMD EPYC).", "r²SCAN+rVV10 levels of a slab (108 atoms): 87 s on 16 vCPUs (AMD EPYC)."]}